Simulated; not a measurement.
{"material": "amorphous SiO₂/largely crystalline HfO₂ with an oxide layer of Ho", "family": "dipole layers between amorphous silica and largely crystalline hafnia", "design": {"dopant": "Ho", "codopant": null, "share": 50}, "added_cations_1e14_per_cm2": {"Ho": 7.26}, "method": "Learned potentials made this structure. NEP89 quenched the two films, and PET-MAD relaxed them, and then, with every mass set to 25 u, melted the middle of the stack at 5000 K, held it at 3200 K for 4.5 ps, cooled it to 1400 K in 9 ps and then to 100 K, and relaxed it. r²SCAN in our DFT code at 500 eV (PAW, Γ point, dipole correction) then relaxed it for up to 12 steps, towards 0.12 eV/Å. Atoms tagged 0 stayed where the potentials put them, and those tagged 2 moved as one body. The undoped stacks' and crystalline oxides' values were calculated beforehand in our DFT code, with the same PAW files. A threshold shift is the vacuum step of a blank, which is the same stack with a layer of HfO₂, less this stack's. The learned potential is poor for open 4f shells, so it melted Y in place of Ho, and only the DFT relaxation tells the two apart. There Ho is trivalent, with its 4f electrons held in the core, so their levels are left out of the gap.", "check_against_measurements": "This method missed its check: for six elements, differences between mean shifts were 0.32 V off, where 0.25 was allowed and predicting no change gives 0.44. That supports a large change's direction, and not its size. The other quantities are unchecked. No measured shift was compared for Ho.", "limits": "There is no silicon channel, gate metal or fixed charge, and the layer was put at the interface by hand. The potentials have no explicit long-range electrostatics. PET-MAD's energies favour large dipoles more than r²SCAN's do, so it probably exaggerates differences between layers. The slab's free faces can set its gap. The melt's height is fixed by an assumed volume for each oxide, which the added thickness mostly repeats.", "note": "This is one small glass. Its step scatters from glass to glass by 0.6 to 1.2 V, depending on the layer, so only the mean of many is a prediction. A state's shares are as our DFT code divides it among the atoms, and another division would give other shares.", "caution": "Some of these results are doubtful; see the notes after them.", "zero_of_the_shifts": "The blank only adds HfO₂ to HfO₂, which should shift nothing, yet its vacuum step lies 0.26 ± 0.05 V from that of the stack with no layer, for an unknown cause. So the zero of these shifts is unsure by about that much, and those from the blank were mostly more negative than the measured ones.", "threshold_shift_of_all_cells_V": {"mean": -0.288, "standard_error": 0.065, "cells": 128, "mean_from_the_stack_with_no_layer": -0.023}, "r2SCAN": {"vacuum_step_hafnia_less_silica_eV": -1.15, "slab_gap_eV": 4.077, "highest_filled_state_shares": {"O": 0.95, "Si": 0.0, "Hf": 0.05, "Ho": 0.0}, "lowest_empty_state_shares": {"O": 0.53, "Si": 0.01, "Hf": 0.37, "Ho": 0.09}, "threshold_shift_V": 0.266, "largest_force_left_eV_per_angstrom": 0.062, "dopants": {"Ho": {"effective_coordination_number": 4.97, "oxygen_bond_angstrom": 2.235, "share_of_its_oxygens_on_Si": 0.34, "share_of_its_oxygens_on_Hf": 0.72}}, "Si_O_Si_bridges": 43, "oxygens_on_one_Si": 10, "O_O_bonds": 0}, "structure_from_the_learned_potentials": {"cell_angstrom": [10.5, 10.5, 29.0], "elements": "O Si O O O O Si O O O Si O O Si O O Si Si Si O O Si O O O Si Si O Si O O O Si O O Si Si O O Si O Si O Si O O O O Si Si O O Si O O Si O O Si O O O O O O O Si O O O Si O O O Hf O O O O O Hf O O Hf O O Hf O O O Hf O O O Hf O O O Hf O Hf O O O O O O O O O O O Hf O O Hf Hf Hf O O Hf O O Hf Hf Hf Hf Hf Hf Hf O O O Hf Hf Hf O O O O O O Hf O O Ho Ho O Ho O O O Ho Ho O Ho O O O Ho O Ho O O", "tags": "01001000101100110111010010110011010010011000100000010010000101110110111111221222111211221221211221211122211212222211212222212122211111112111121211111111111111111111", "positions_angstrom": [[7.891, 5.193, 6.388], [9.208, 1.406, 10.71], [6.822, 0.282, 8.117], [1.609, 0.13, 8.068], [2.456, 6.6, 14.502], [0.536, 1.276, 5.946], [8.693, 3.921, 7.052], [8.406, 7.182, 8.089], [4.966, 7.822, 14.724], [0.491, 7.145, 7.981], [8.904, 4.819, 10.113], [7.878, 1.933, 9.907], [2.058, 3.404, 5.438], [9.74, 7.282, 9.028], [9.614, 6.267, 10.216], [7.253, 8.99, 9.802], [4.563, 2.6, 8.326], [4.264, 9.145, 13.97], [1.241, 4.984, 10.93], [7.394, 5.001, 10.668], [5.439, 8.671, 7.821], [1.026, 6.18, 13.834], [3.94, 5.146, 5.299], [1.858, 6.798, 5.708], [2.036, 5.507, 9.641], [4.308, 0.776, 5.998], [5.856, 5.583, 10.92], [5.266, 4.901, 12.232], [6.03, 9.64, 8.971], [7.02, 7.79, 5.915], [5.383, 2.226, 15.713], [2.169, 3.774, 11.53], [7.302, 1.797, 8.384], [9.802, 8.686, 9.797], [4.41, 7.724, 5.553], [0.564, 7.515, 6.385], [8.526, 8.996, 10.781], [9.622, 7.086, 5.757], [4.414, 2.258, 5.249], [3.024, 2.376, 11.117], [4.129, 8.715, 12.419], [1.221, 1.483, 8.87], [6.127, 2.892, 8.424], [3.434, 6.524, 6.035], [4.81, 5.369, 9.655], [3.928, 3.719, 7.372], [5.436, 10.142, 5.64], [4.317, 1.161, 7.589], [8.194, 6.815, 6.508], [3.628, 3.622, 5.783], [8.135, 2.38, 7.1], [0.177, 7.469, 14.417], [0.884, 2.815, 6.367], [3.536, 6.479, 7.645], [10.19, 1.394, 9.389], [1.424, 10.497, 6.446], [8.848, 4.271, 8.612], [2.868, 0.084, 5.71], [5.616, 8.594, 6.204], [10.303, 4.172, 10.79], [0.703, 9.109, 6.127], [8.387, 8.087, 12.088], [1.976, 1.452, 10.3], [4.91, 9.729, 10.14], [10.112, 3.799, 6.278], [4.094, 2.646, 9.909], [3.474, 6.209, 9.226], [1.507, 2.741, 7.883], [3.438, 7.584, 10.09], [8.848, 10.464, 11.341], [4.601, 8.322, 10.944], [0.223, 4.914, 14.479], [10.036, 0.274, 20.158], [6.635, 0.525, 20.118], [10.095, 0.444, 22.222], [8.347, 9.828, 21.935], [6.981, 2.81, 19.089], [6.595, 9.506, 23.746], [8.346, 7.104, 21.743], [8.342, 1.854, 21.735], [6.133, 7.273, 16.336], [1.563, 4.407, 18.798], [10.052, 5.662, 20.13], [4.844, 8.358, 23.324], [6.846, 7.696, 18.464], [4.625, 3.609, 18.381], [1.344, 8.36, 23.327], [1.343, 4.581, 21.937], [5.996, 5.391, 15.62], [4.844, 9.829, 21.932], [8.344, 3.105, 23.321], [6.498, 5.73, 20.117], [8.345, 4.579, 21.935], [8.424, 0.126, 14.717], [8.29, 6.317, 19.364], [3.095, 1.813, 23.691], [3.099, 7.064, 23.7], [6.331, 9.491, 16.547], [6.594, 5.693, 22.226], [1.61, 8.538, 19.247], [10.374, 9.47, 18.615], [9.979, 2.365, 18.406], [4.842, 4.581, 21.936], [6.591, 7.065, 23.694], [6.593, 1.813, 23.689], [0.125, 9.265, 16.446], [8.24, 5.27, 17.69], [4.84, 7.105, 21.74], [2.388, 2.49, 17.175], [4.842, 1.854, 21.735], [10.091, 1.812, 23.694], [1.344, 9.83, 21.934], [3.094, 0.444, 22.22], [1.341, 7.107, 21.745], [4.61, 6.46, 17.576], [1.822, 8.296, 15.815], [8.346, 8.357, 23.326], [1.468, 2.372, 18.872], [3.093, 9.506, 23.747], [1.341, 1.857, 21.737], [4.843, 3.105, 23.321], [10.096, 9.504, 23.75], [10.092, 7.062, 23.703], [1.241, 6.434, 19.31], [10.094, 5.695, 22.229], [6.64, 0.687, 15.477], [1.342, 3.108, 23.323], [6.596, 0.442, 22.219], [3.093, 5.696, 22.228], [6.407, 9.711, 18.549], [7.93, 2.081, 16.353], [3.08, 1.214, 19.88], [4.918, 0.607, 18.172], [5.068, 2.088, 19.548], [4.905, 6.843, 19.515], [3.074, 9.955, 18.651], [6.593, 4.254, 23.749], [5.142, 10.485, 14.216], [4.67, 8.832, 19.408], [3.118, 6.098, 20.032], [3.219, 1.871, 12.625], [10.093, 4.253, 23.751], [8.509, 1.575, 19.524], [3.092, 4.254, 23.751], [3.204, 9.045, 16.957], [8.864, 8.663, 14.03], [3.324, 1.785, 14.929], [1.381, 6.554, 17.153], [6.576, 3.668, 17.021], [9.636, 2.162, 12.049], [5.8, 7.222, 11.106], [1.16, 5.998, 12.218], [4.452, 5.506, 14.062], [9.711, 6.214, 16.362], [9.696, 7.534, 18.466], [0.644, 2.984, 13.207], [2.743, 9.477, 14.449], [0.919, 1.703, 14.819], [8.036, 7.356, 15.579], [9.921, 1.089, 16.204], [8.416, 10.413, 18.232], [3.055, 4.608, 17.122], [3.25, 3.971, 14.973], [1.257, 0.37, 18.091]]}, "structure_after_r2SCAN": {"cell_angstrom": [10.5, 10.5, 29.0], "elements": "O Si O O O O Si O O O Si O O Si O O Si Si Si O O Si O O O Si Si O Si O O O Si O O Si Si O O Si O Si O Si O O O O Si Si O O Si O O Si O O Si O O O O O O O Si O O O Si O O O Hf O O O O O Hf O O Hf O O Hf O O O Hf O O O Hf O O O Hf O Hf O O O O O O O O O O O Hf O O Hf Hf Hf O O Hf O O Hf Hf Hf Hf Hf Hf Hf O O O Hf Hf Hf O O O O O O Hf O O Ho Ho O Ho O O O Ho Ho O Ho O O O Ho O Ho O O", "tags": "01001000101100110111010010110011010010011000100000010010000101110110111111221222111211221221211221211122211212222211212222212122211111112111121211111111111111111111", "positions_angstrom": [[7.891, 5.193, 6.388], [9.218, 1.404, 10.698], [6.822, 0.282, 8.117], [1.609, 0.13, 8.068], [2.568, 6.343, 14.318], [0.536, 1.276, 5.946], [8.693, 3.921, 7.052], [8.406, 7.182, 8.089], [5.047, 7.528, 14.576], [0.491, 7.145, 7.981], [8.949, 4.799, 10.106], [7.884, 1.937, 9.905], [2.058, 3.404, 5.438], [9.74, 7.282, 9.028], [9.623, 6.258, 10.211], [7.254, 9.001, 9.807], [4.563, 2.6, 8.326], [4.323, 8.885, 13.91], [1.3, 4.861, 10.841], [7.448, 4.934, 10.688], [5.439, 8.671, 7.821], [1.13, 5.959, 13.658], [3.94, 5.146, 5.299], [1.858, 6.798, 5.708], [2.111, 5.328, 9.543], [4.308, 0.776, 5.998], [5.895, 5.492, 10.841], [5.243, 4.76, 12.092], [6.03, 9.64, 8.971], [7.02, 7.79, 5.915], [5.519, 2.016, 15.533], [2.234, 3.701, 11.528], [7.302, 1.797, 8.384], [9.803, 8.689, 9.787], [4.41, 7.724, 5.553], [0.564, 7.515, 6.385], [8.532, 9.002, 10.776], [9.622, 7.086, 5.757], [4.414, 2.258, 5.249], [3.061, 2.298, 11.104], [4.15, 8.56, 12.353], [1.221, 1.483, 8.87], [6.127, 2.892, 8.424], [3.434, 6.524, 6.035], [4.884, 5.29, 9.546], [3.928, 3.719, 7.372], [5.436, 10.142, 5.64], [4.317, 1.161, 7.589], [8.194, 6.815, 6.508], [3.628, 3.622, 5.783], [8.135, 2.38, 7.1], [0.271, 7.192, 14.304], [0.884, 2.815, 6.367], [3.536, 6.479, 7.645], [10.188, 1.389, 9.369], [1.424, 10.497, 6.446], [8.848, 4.271, 8.612], [2.868, 0.084, 5.71], [5.616, 8.594, 6.204], [10.357, 4.107, 10.677], [0.703, 9.109, 6.127], [8.408, 8.064, 12.061], [1.973, 1.43, 10.294], [4.89, 9.653, 10.124], [10.112, 3.799, 6.278], [4.122, 2.584, 9.908], [3.514, 6.104, 9.189], [1.507, 2.741, 7.883], [3.445, 7.451, 10.082], [8.848, 10.469, 11.322], [4.626, 8.209, 10.882], [0.368, 4.658, 14.279], [10.208, -0.104, 19.906], [6.808, 0.11, 19.864], [10.267, 0.009, 21.962], [8.519, 9.393, 21.675], [7.134, 2.452, 18.943], [6.767, 9.071, 23.487], [8.518, 6.669, 21.483], [8.514, 1.42, 21.476], [6.272, 6.918, 16.12], [1.7, 3.964, 18.603], [10.211, 5.237, 19.881], [5.016, 7.923, 23.064], [7.001, 7.287, 18.237], [4.809, 3.242, 18.212], [1.515, 7.925, 23.068], [1.515, 4.146, 21.678], [6.17, 5.057, 15.376], [5.016, 9.394, 21.672], [8.516, 2.67, 23.062], [6.665, 5.312, 19.864], [8.517, 4.144, 21.675], [8.511, -0.104, 14.604], [8.456, 5.905, 19.135], [3.267, 1.378, 23.431], [3.271, 6.629, 23.44], [6.509, 9.112, 16.323], [6.766, 5.258, 21.966], [1.773, 8.134, 19.014], [10.53, 9.074, 18.383], [10.166, 1.943, 18.165], [5.014, 4.146, 21.676], [6.763, 6.63, 23.435], [6.765, 1.378, 23.429], [0.207, 8.924, 16.24], [8.418, 4.871, 17.455], [5.012, 6.67, 21.48], [2.653, 2.063, 17.037], [5.014, 1.42, 21.475], [10.262, 1.377, 23.434], [1.516, 9.395, 21.675], [3.266, 0.009, 21.96], [1.513, 6.672, 21.485], [4.782, 6.01, 17.347], [1.937, 7.946, 15.665], [8.518, 7.922, 23.066], [1.645, 1.927, 18.689], [3.265, 9.071, 23.488], [1.512, 1.422, 21.478], [5.015, 2.67, 23.061], [10.268, 9.069, 23.491], [10.263, 6.627, 23.444], [1.398, 6.027, 19.096], [10.266, 5.26, 21.969], [6.723, 0.422, 15.383], [1.514, 2.673, 23.064], [6.768, 0.007, 21.96], [3.265, 5.261, 21.968], [6.583, 9.296, 18.311], [8.002, 1.71, 16.378], [3.27, 0.762, 19.664], [5.118, 0.221, 17.895], [5.246, 1.676, 19.314], [5.078, 6.436, 19.276], [3.245, 9.525, 18.426], [6.765, 3.819, 23.489], [5.162, 10.241, 14.187], [4.844, 8.426, 19.176], [3.291, 5.667, 19.761], [3.192, 1.739, 12.601], [10.265, 3.818, 23.491], [8.653, 1.188, 19.259], [3.264, 3.819, 23.491], [3.412, 8.558, 16.779], [8.987, 8.424, 14.01], [3.43, 1.505, 14.875], [1.522, 6.161, 16.968], [6.688, 3.38, 16.874], [9.692, 2.15, 12.028], [5.849, 7.129, 11.017], [1.216, 5.952, 12.046], [4.521, 5.204, 13.974], [9.853, 5.869, 16.169], [9.844, 7.14, 18.248], [0.831, 2.728, 13.17], [2.797, 9.221, 14.385], [1.018, 1.445, 14.774], [8.182, 7.001, 15.411], [10.003, 0.74, 16.079], [8.592, 10.0, 18.002], [3.209, 4.218, 17.02], [3.305, 3.682, 14.878], [1.437, -0.043, 17.858]]}, "notes_on_the_results": {"known_limit": "Where our DFT code holds a lanthanide's 4f shell in the core, it uses pslibrary's PAW files with an added f projector. That projector was set by agreement with VASP, so a repeat in VASP isn't wholly independent. "}, "run_times": ["melt and quench of 2 cells with the learned potential PET-MAD, 64 runs (164 atoms): 2,412 to 5,199 s each on 4 vCPUs (AMD EPYC, Intel Xeon).", "r²SCAN relaxation in our DFT code, 128 runs (164 atoms): 117 to 1,041 s each on 16 vCPUs (AMD EPYC, Intel Xeon).", "HSE06 single point in our DFT code, 4 runs (164 atoms): 493 to 879 s each on 16 vCPUs (AMD EPYC, Intel Xeon)."]}